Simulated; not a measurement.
{"formula": "BaIn2Sb", "space_group": "P4mm", "property": "relaxed structure and formation energy", "method": {"name": "r²SCAN+rVV10", "program": "dft"}, "notes": ["A learned potential took the relaxation's first steps, and DFT finished it. No distortion of lower symmetry was looked for, except any that an order of spins or orbitals brings, so the crystal may be unstable against one.", "The values with spin–orbit coupling rest on a further run, with no atom moved. All the others leave it out.", "The hull is built from a list of measured and predicted phases of these elements, in the same method. Most of those were relaxed by a learned potential and then loosely by DFT, which in a few left the potential's cell as it was.", "The states at the Fermi level are averaged over about 0.1 eV.", "The formation energy is relative to bcc Ba, fcc In and rhombohedral Sb.", "Our list of phases has no other structure of this formula, so none was compared."], "values": {"formation_energy_eV_per_atom": -0.639, "energy_above_hull_meV_per_atom": 77, "cohesive_energy_eV_per_atom": 3.22, "band_gap_eV": 0.0, "states_at_fermi_level_per_eV_per_atom": 0.22, "unenhanced_sommerfeld_coefficient_mJ_per_K2_per_mol_of_atoms": 0.53, "density_g_per_cm3": 6.12, "volume_Å3_per_atom": 33.17, "magnetic_order": "none", "formation_energy_with_spin_orbit_eV_per_atom": -0.641, "band_gap_with_spin_orbit_eV": 0.0, "states_at_fermi_level_with_spin_orbit_per_eV_per_atom": 0.22, "dimensions_of_bonding": 3, "is_polar": true, "nearest_neighbours_Å": {"In–Sb": 3.11, "Ba–Sb": 3.51}, "neighbours": {"Ba": "4 Sb at 3.51 Å and 4 In at 3.68 Å", "In": "2 Sb at 3.11 Å, 4 In at 3.23 Å and 2 Ba at 3.68 Å", "Sb": "4 In at 3.11 Å and 4 Ba at 3.51 Å"}, "lowest_mixture_of_other_formulas": [{"formula": "BaIn4", "space_group": "I4/mmm", "share_of_atoms": 0.375, "formation_energy_eV_per_atom": -0.516, "structure_is_from": "the Materials Project"}, {"formula": "Ba5In4Sb6", "space_group": "Pmmn", "share_of_atoms": 0.375, "formation_energy_eV_per_atom": -0.953, "structure_is_from": "the Materials Project"}, {"formula": "BaIn2Sb2", "space_group": "R-3m", "share_of_atoms": 0.25, "formation_energy_eV_per_atom": -0.659, "structure_is_from": "OQMD"}], "energy_above_that_mixture_meV_per_atom": 77}, "structure": {"cell": {"a": 4.564, "c": 6.369}, "sites": [["Ba", "1a", 0, 0, 0], ["In", "2c", 0.5, 0, 0.4528], ["Sb", "1b", 0.5, 0.5, 0.7848]], "relaxed_in": "r²SCAN+rVV10", "before_relaxation": {"source": "a calculated one from the Alexandria database", "space_group": "P4mm", "cell": {"a": 4.67, "c": 6.328}, "sites": [["Ba", "1a", 0, 0, 0], ["In", "2c", 0.5, 0, 0.4574], ["Sb", "1b", 0.5, 0.5, 0.7961]]}}, "notes_on_the_results": {"notes": ["No moments survive from a start with parallel spins."], "on_the_method": {"known_error": "On compounds with a large volume per atom in our tests, it missed measured formation enthalpies by 0.06 eV per atom and volumes by 1.7% on average. Its competing phases and elements may have used any of our builds. Put on one zero, their energies agreed within 0.13 meV per atom in nine of ten, but about one magnetic run in fifty ended in another state."}}, "run_times": {"relaxation_and_ground_state": ["The learned potential PET-MAD, first guess at the structure, which DFT may not use (4 atoms): 14 s on 4 vCPUs (AMD EPYC).", "r²SCAN+rVV10 single point, 3 runs (4 atoms): from 7 s (64 k-points, spin-polarised) to 13 s (256 k-points, spin-polarised, light settings) on 4 vCPUs (AMD EPYC), summing to 27 s.", "r²SCAN+rVV10 relaxation (4 atoms, 256 k-points, 6 steps): 17 s on 4 vCPUs (AMD EPYC).", "r²SCAN+rVV10 relaxation (4 atoms, 1,694 k-points, 4 steps): 15 s on 16 vCPUs (AMD EPYC).", "r²SCAN+rVV10 single point with band energies (4 atoms, 360 k-points, bands at 160 k-points): 13 s on 4 vCPUs (AMD EPYC).", "r²SCAN+rVV10 single point with density of states (4 atoms, 1,521 k-points): 10 s on 16 vCPUs (AMD EPYC).", "r²SCAN+rVV10+SOC single point with density of states (4 atoms, 1,521 k-points): 21 s on 16 vCPUs (AMD EPYC).", "Together these used 17 vCPU-minutes."]}}